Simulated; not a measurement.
{"formula": "GaAlO3", "space_group": "Pna2_1", "property": "band gap", "method": {"name": "HSE06, without phonons or spin–orbit coupling, but for the values that name the coupling", "program": "dft"}, "structure": {"cell": {"a": 4.931, "b": 8.504, "c": 9.164}, "sites": [["Ga", "4a", 0.1726, 0.032, 0], ["Ga", "4a", 0.19, 0.3516, 0.2147], ["Al", "4a", 0.171, 0.3457, 0.7979], ["Al", "4a", 0.1863, 0.6634, 0.9933], ["O", "4a", 0.0064, 0.173, 0.8577], ["O", "4a", 0.009, 0.4894, 0.3686], ["O", "4a", 0.0236, 0.824, 0.8801], ["O", "4a", 0.1439, 0.3354, 0.604], ["O", "4a", 0.1572, 0.6706, 0.629], ["O", "4a", 0.1568, 0.0072, 0.5977]], "relaxed_in": "r²SCAN", "starting_structure": "a calculated one from the Materials Project"}, "values": {"band_gap_eV": 5.45, "gap_type": "direct", "valence_top_at": "Γ", "conduction_bottom_at": "Γ", "least_direct_gap_eV": 5.45, "band_gap_with_spin_orbit_eV": 5.45}, "measured": ["Measured on AlGaO3 (alloy, R-3c): band gap 6.45 eV (film, XPS energy-loss onset)."], "ground_state": {"method": "r²SCAN", "program": "dft", "energy_above_hull_meV_per_atom": 27, "band_gap_eV": 4.35, "magnetic_order": "none"}, "notes_on_the_results": {"notes": ["Spin–orbit coupling doesn't change the gap in r²SCAN on this structure, and so is taken not to change HSE06's."], "on_the_method": {"known_error": "In our tests on crystals other than halides to which it gave 4 to 6 eV, HSE06 missed 14 measured band gaps by 0.4 eV on average, nearly always too narrow, and 28 edges of absorption by as much, either way."}}, "run_times": {"this_property": ["HSE06 single point with band energies (40 atoms, 16 k-points, bands at 4 k-points): 46 s on 16 vCPUs (AMD EPYC).", "r²SCAN+SOC single point with band energies (40 atoms, 24 k-points, with a search for the band edges over many further k-points): 2.5 min on 16 vCPUs (AMD EPYC).", "Together these used 53 vCPU-minutes.", "Of these, the runs added for a study of the band edges with spin–orbit coupling (methods run: r²SCAN+SOC) used 40 vCPU-minutes.", "A calculation may also rest on runs that weren't added for it."]}}